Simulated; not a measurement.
{"formula": "CaRuGa5", "space_group": "P4/mmm", "property": "Mössbauer parameters", "of": {"nucleus": "99Ru"}, "method": {"name": "r²SCAN", "program": "dft", "known_error": "In our tests its isomer shifts missed 11 measured ones by 0.06 mm/s on average, of a range of 1.9."}, "notes": ["The parameters are for atoms at rest. Velocities are for the γ ray of 89.4 keV. The coupling is eQVzz, for the excited level's tabulated quadrupole moment Q of +231 mb (Stone, IAEA, INDC(NDS)-0833, 2021).", "The isomer shift is against Ru metal, from the density at the nucleus by a straight line that is fitted to the measured shifts of 11 sites. Four of those are complex ions, which we calculated in salts of our own choice. We haven't compared this nucleus's calculated couplings with measured ones."], "structure": {"cell": {"a": 4.329, "c": 6.8}, "sites": [["Ca", "1a", 0, 0, 0], ["Ru", "1b", 0, 0, 0.5], ["Ga", "1c", 0.5, 0.5, 0], ["Ga", "4i", 0, 0.5, 0.3049]], "relaxed_in": "r²SCAN", "starting_structure": "a calculated one from the Alexandria database"}, "values": {"sites": {"Ru": {"isomer_shift_mm_per_s": -0.32, "quadrupole_coupling_mm_per_s": null}}}, "ground_state": {"method": "r²SCAN", "program": "dft", "energy_above_hull_meV_per_atom": 124, "magnetic_order": "none"}, "notes_on_the_results": {"notes": ["At Ru the calculation gives a quadrupole coupling eQVzz of −0.01 mm/s, from Vzz = −0.182 along c and η = 0 (a coarser mesh of k-points changes it by 0.02 mm/s), with Vzz in 10²¹ V/m². The mesh changes the quadrupole coupling by more than its size, so it isn't given as a value.", "By Löwdin's projections, Ru's d orbitals hold 7.59 electrons, and dxy + dx²−y² − (dxz + dyz)/2 − dz² is +0.03, with z along the axis of Vzz. These counts move charge from anions to cations, so they compare only between sites with like neighbours, and to about 0.03 electron. A positive imbalance makes Vzz more positive, but uneven p orbitals, which aren't counted, often outweigh it."]}, "run_times": {"this_property": ["r²SCAN single point with electric field gradients (7 atoms, 3,072 k-points): 9 s on 16 vCPUs (AMD EPYC).", "r²SCAN single point with electric field gradients (7 atoms, 1,440 k-points): 22 s on 4 vCPUs (Intel Xeon).", "r²SCAN single point (7 atoms, 640 k-points): 29 s on 4 vCPUs (Intel Xeon).", "Together these used 5.8 vCPU-minutes."]}}